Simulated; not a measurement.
{"formula": "Sm2Mn3Cu9P7", "space_group": "P-6", "property": "relaxed structure and formation energy", "method": {"name": "r²SCAN", "program": "our DFT code", "known_error": "On magnetic metals in our tests, it missed measured formation enthalpies by 0.08 eV per atom and volumes by 2% on average. Its competing phases and elements may have used any of our builds. Put on one zero, their energies agreed within 0.13 meV per atom in nine of ten, but about one magnetic run in fifty ended in another state."}, "notes": ["A learned potential took the relaxation's first steps, and DFT finished it. No distortion of lower symmetry was looked for, except any that an order of spins or orbitals brings, so the crystal may be unstable against one.", "The hull is built from a list of measured and predicted phases of these elements, in the same method. Most of those were relaxed by a learned potential and then loosely by DFT, which in a few left the potential's cell as it was.", "The states at the Fermi level are averaged over about 0.1 eV.", "A label such as Sm1 counts that element's sites, in the structure's order.", "Our list of phases has no other structure of this formula, so none was compared.", "Sm is calculated as trivalent, with its 4f electrons held in the core, so their moment and levels are left out. Its PAW file is pslibrary's, regenerated with an added f projector that was set by agreement with VASP.", "Holding 4f in the core leaves false steps in formation energy from one lanthanide to the next. The energy above the hull mostly cancels these steps. A frozen 4f shell overstates the lanthanides' contraction.", "r²SCAN can give a metal moments that are too large, or that the real one lacks, and can choose the wrong order."], "caution": "Some of these results are doubtful; see the notes after them.", "structure": {"cell": {"a": 9.549, "c": 3.814}, "sites": [["Sm", "1a", 0, 0, 0], ["Sm", "1d", "1/3", "2/3", 0.5], ["Mn", "3j", 0.4473, 0.2077, 0], ["Cu", "3j", 0.0948, 0.7194, 0], ["Cu", "3k", 0.0426, 0.2843, 0.5], ["Cu", "3k", 0.5029, 0.4511, 0.5], ["P", "1f", "2/3", "1/3", 0.5], ["P", "3j", 0.0798, 0.4554, 0], ["P", "3k", 0.2491, 0.2104, 0.5]], "relaxed_in": "r²SCAN", "before_relaxation": {"source": "a measured one from the Crystallography Open Database", "space_group": "P-6", "cell": {"a": 9.636, "c": 3.819}, "sites": [["Sm", "1a", 0, 0, 0], ["Sm", "1d", "1/3", "2/3", 0.5], ["Mn", "3j", 0.4451, 0.2059, 0], ["Cu", "3j", 0.0951, 0.7207, 0], ["Cu", "3k", 0.0446, 0.2858, 0.5], ["Cu", "3k", 0.5016, 0.4502, 0.5], ["P", "1f", "2/3", "1/3", 0.5], ["P", "3j", 0.0834, 0.4598, 0], ["P", "3k", 0.2467, 0.2069, 0.5]]}}, "values": {"formation_energy_eV_per_atom": -0.579, "energy_above_hull_meV_per_atom": 0, "band_gap_eV": 0.0, "states_at_fermi_level_per_eV_per_atom": 0.09, "unenhanced_sommerfeld_coefficient_mJ_per_K2_per_mol_of_atoms": 0.21, "density_g_per_cm3": 6.91, "volume_Å3_per_atom": 14.34, "magnetic_order_without_4f_moments": "ferrimagnetic", "kind_of_order_is_decided_in_this_method": false, "net_moment_without_4f_moments_μB_per_formula_unit": 4.81, "dimensions_of_bonding": 3, "is_polar": false, "nearest_neighbours_Å": {"Cu–P": 2.34, "Mn–P": 2.48, "Sm–P": 2.92}, "neighbours": {"Sm1": "6 P at 2.92 Å, 9 Cu (6 at 3.17 and 3 at 3.23 Å), 3 Mn at 3.70 Å and 2 Sm at 3.81 Å [SmP₆ trigonal prism]", "Sm2": "6 P at 2.95 Å, 12 Cu (3 at 3.19, 6 at 3.20 and 3 at 3.30 Å) and 2 Sm at 3.81 Å [SmP₆ trigonal prism]", "Mn": "5 P (1 at 2.48, 2 at 2.64 and 2 at 2.70 Å), 7 Cu at 2.76 to 2.92 Å and 2 Mn at 3.15 Å", "Cu1": "4 P (1 at 2.39, 2 at 2.40 and 1 at 2.45 Å), 4 Cu (2 at 2.67 and 2 at 2.75 Å), 1 Mn at 2.76 Å and 3 Sm (2 at 3.20 and 1 at 3.23 Å) [CuP₄ tetrahedron, angles 106 to 112°]", "Cu2": "4 P (1 at 2.38, 1 at 2.40 and 2 at 2.42 Å), 3 Cu (1 at 2.60 and 2 at 2.75 Å), 2 Mn at 2.92 Å and 3 Sm (2 at 3.17 and 1 at 3.30 Å) [CuP₄ tetrahedron, angles 104 to 114°]", "Cu3": "4 P (1 at 2.34, 1 at 2.36 and 2 at 2.42 Å), 3 Cu (1 at 2.60 and 2 at 2.67 Å), 4 Mn (2 at 2.84 and 2 at 2.87 Å) and 1 Sm at 3.19 Å [CuP₄ tetrahedron, angles 98 to 114°]", "P1": "3 Cu at 2.34 Å and 6 Mn at 2.64 Å [PCu₃Mn₆ tricapped trigonal prism]", "P2": "6 Cu (1 at 2.39, 4 at 2.42 and 1 at 2.45 Å), 1 Mn at 2.48 Å and 2 Sm at 2.95 Å", "P3": "5 Cu (1 at 2.36, 1 at 2.38 and 3 at 2.40 Å), 2 Mn at 2.70 Å and 2 Sm at 2.92 Å"}, "lowest_mixture_of_other_formulas": [{"formula": "SmCu4P2", "space_group": "P4_2/mnm", "share_of_atoms": 0.667, "formation_energy_eV_per_atom": -0.602, "structure_is_from": "Alexandria"}, {"formula": "MnP", "space_group": "Pnma", "share_of_atoms": 0.238, "formation_energy_eV_per_atom": -0.558, "structure_is_from": "the Materials Project"}, {"formula": "MnCu2P", "space_group": "I4_1/amd", "share_of_atoms": 0.095, "formation_energy_eV_per_atom": -0.297, "structure_is_from": "our own calculations"}], "energy_above_that_mixture_meV_per_atom": -16}, "measured": ["Measured at 173 K: a = 9.636 Å and c = 3.819 Å (Stoyko et al., Inorganic Chemistry, 2013; COD 4333629). The relaxed volume is 1.9% smaller. In the measured cell, the relaxed fractional coordinates put every atom within 0.04 Å of its measured place.", "Measured: volume 14.62 Å³/atom (173 K, diffraction)."], "notes_on_the_results": {"notes": ["Through its 6 P, Sm1 shares faces with 2 Sm, edges with 3 Mn and 9 Cu, and corners with 6 Mn and 12 Cu. Through its 6 P, Sm2 shares faces with 2 Sm, edges with 12 Cu, and corners with 6 Mn and 12 Cu. Through its 5 P, Mn shares edges with 1 Sm, 4 Mn and 7 Cu, and corners with 4 Sm, 4 Mn (Mn–P–Mn 140°) and 8 Cu. Through its 4 P, Cu1 shares edges with 3 Sm, 1 Mn and 4 Cu, and corners with 2 Sm, 4 Mn and 10 Cu (Cu–P–Cu 106 to 133°). Through its 4 P, Cu2 shares edges with 3 Sm, 2 Mn and 3 Cu, and corners with 2 Sm, 2 Mn and 12 Cu (Cu–P–Cu 104 to 145°). Through its 4 P, Cu3 shares edges with 1 Sm, 4 Mn and 3 Cu, and corners with 4 Sm, 2 Mn and 10 Cu (Cu–P–Cu 104 to 145°).", "The formation energy is relative to rhombohedral Sm, antiferromagnetic δ-Mn (lower in r²SCAN than its usual form), fcc Cu and black P (measured enthalpies usually start from red P or else from white P, which lies higher).", "The relaxed crystal is itself among the listed phases, and the Materials Project or the COD lists a sample in its space group.", "The magnetic order is undecided, since the lowest states are too close to rank with confidence.", "A non-collinear magnetic order, of which none was calculated, is likely to be lower.", "In its magnetic order, a distortion shifts atoms by up to 0.03 Å, which is averaged out in the structure that is given."]}, "run_times": {"relaxation_and_ground_state": ["The learned potential PET-OMat, first guess at the structure, which DFT may not use (21 atoms): 10 s on 4 vCPUs (AMD EPYC).", "Our DFT code, r²SCAN single point (21 atoms, 54 k-points, spin-polarised): 34 s on 4 vCPUs (AMD EPYC).", "Our DFT code, r²SCAN single point, 12 runs (spin-polarised): from 17 s (21 atoms, 160 k-points, light settings) to 2.5 min (42 atoms, 234 k-points) on 16 vCPUs (AMD EPYC), summing to 13 min.", "Our DFT code, r²SCAN relaxation, 3 runs (spin-polarised): from 45 s (21 atoms, 160 k-points, 6 steps) to 2.6 min (42 atoms, 72 k-points, 5 steps) on 16 vCPUs (AMD EPYC), summing to 4.9 min.", "Our DFT code, r²SCAN single point with band energies (21 atoms, 468 k-points, bands at 228 k-points, spin-polarised): 3.7 min on 16 vCPUs (AMD EPYC).", "Together these used 5.9 vCPU-hours."]}}